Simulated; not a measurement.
{"step": "CF3C(O)CC(O)O* → CF2C(O)CC(O)O* + F*", "face": "Cu(111)", "about": "Part of a network of reactions for the thermal atomic layer deposition of Cu on itself. The slab was cut from the crystal at rev-vdW-DF2's lattice (a = 3.608 Å), and is 6.2 Å thick, with its lowest 50% of atoms held. In rev-vdW-DF2's tests of this slab with Cl, CO and an adatom, a finer k-mesh than the energies' moved an energy of adsorption by up to 0.02 eV (1.4%), a wider cell (where the site was the same) by 0.03 eV (2.2%), and more held layers by 0.04 eV (3.0%), where the percentages are of those energies' mean size.", "method": "Plane-wave PAW DFT in our DFT code. rev-vdW-DF2 made the structures and vibrations, from starts that learned potentials proposed, and r²SCAN+rVV10, optB88-vdW and RPBE are single points on those structures. optB88-vdW is close kin to rev-vdW-DF2, so their agreement shows little, and RPBE has no dispersion, so it binds large fragments too weakly. A star marks what is adsorbed. Each fragment is alone in its cell on a clean face, where a film that grows is crowded and rough. Energies are electronic, with no zero-point energy unless they say so. The slab is Cu100, with its lowest 50 atoms held, in a cell of 1.41 nm² by 25 Å, with a dipole correction. Its k-mesh is 2×2 shifted for structures and 3×3 shifted for energies, which are extrapolated from a Gaussian smearing of 0.2 eV. Each energy had a search for lower electronic states. rev-vdW-DF2's also tested for a magnet, and the other methods have spin only where it found one. Wavenumbers are with the slab held still, so by the reduced mass the stretch of a bond to one of its atoms is too low, by up to about half where that atom is much the lighter. Reactants and products are each at their lowest found, and apart, from runs that aren't among those timed here. Atoms count as bonded within 1.22 times the sum of their covalent radii plus 0.1 Å, and hollows of different stacking aren't told apart.", "search": "The learned potential PET-MAD began 18 scans and 40 guesses with the bonds half made, and refined the lowest, which it also tried at 24 other places. Another learned potential climbed from 32 copies of the lowest tops. DFT tried 4 of the lowest paths, and a lower one may exist. Moves between sites and conformers are taken to be faster than the step. One calculator jumped between all these structures, which is the likely cause of any warning on its trajectory's energy.", "known_errors": ["Against 15 barriers of small molecules on Ru, Rh, Ir and NiAl, derived from measurements (three are those of functionals that match molecular beams, one of them RPBE), the mean absolute error was 0.41 eV (46% of the mean size) in rev-vdW-DF2, 0.50 (55%) in r²SCAN+rVV10, 0.35 (39%) in optB88-vdW and 0.16 (18%) in RPBE. On average rev-vdW-DF2 put the 7 from the gas 0.56 eV (77%) too low, the 5 splittings on the surface 0.29 eV (31%) too low and the 3 recombinations 0.28 eV (22%) too high. In rev-vdW-DF2, 29 differences between them of over 0.2 eV (0.87 on average) were 58% off, and 86% had the right sign. So rev-vdW-DF2 missed our pass mark (0.2 eV and 25%, with differences under 50% off and 85% right in sign). RPBE met it. Trends between faces are barely tested. No measured case had a halogen, a precursor or a large ligand, or was on Mo or a silicide.", "A random 162 steps were searched again on PET-MAD alone, about three times as hard and from another seed. In rev-vdW-DF2 its top was over 0.1 eV lower (about 14% of a typical barrier) in 24, and that much higher in 11. Only 10 of the lower ones were converged saddles that lead to the products, and those were at most 0.5 eV lower.", "As a test of the program alone, VASP made r²SCAN+rVV10 single points on the same structures for 1099 steps of smaller fragments without spin. Its barriers differed from our DFT code's by a mean 0.004 eV (0.6% of their mean size), and by at most 0.03."], "outcome": "The top is a saddle that was converged on DFT's forces, with a negative curvature along its mode. DFT relaxations from its two sides gave the structures before and after it. Those could stop at 0.05 eV/Å, so either may be a shelf and no true minimum.", "top_above_the_reactants_eV": {"rev-vdW-DF2": 0.84, "r²SCAN+rVV10": 0.81, "optB88-vdW": 0.81, "RPBE": 1.04, "range": "0.23 eV, 26% of their mean size (0.03 eV without RPBE)"}, "reaction_energy_eV": {"rev-vdW-DF2": 0.66, "r²SCAN+rVV10": 0.55, "optB88-vdW": 0.64, "RPBE": 0.8, "range": "0.25 eV, 38% of their mean size (0.11 eV without RPBE)", "signs": "agree"}, "rates": {"about": "By transition-state theory, at kT/h over the highest in free energy of the top and the two sides, with no tunnelling, diffusion or count of equivalent paths. Where two fragments meet, a constant is per site, and is to be multiplied by both coverages. The adsorbate's atoms vibrate harmonically on a rigid slab, with imaginary modes and those under 50 cm⁻¹ raised to that, which understates the entropy of what is loosely bound.", "°C": [200, 300, 400], "forward": {"rev-vdW-DF2_zero_point_change_to_the_top_eV": -0.06, "rev-vdW-DF2_prefactor_over_the_top_at_300_°C_per_s": "6.8e+12", "log10_rate_constant_per_s": {"rev-vdW-DF2": [4.4, 6.0, 7.0], "r²SCAN+rVV10": [4.7, 6.2, 7.2], "optB88-vdW": [4.8, 6.3, 7.3], "RPBE": [2.3, 4.2, 5.5], "range": [2.5, 2.1, 1.8], "range_without_RPBE": [0.4, 0.3, 0.3]}}, "backward": {"rev-vdW-DF2_zero_point_change_to_the_top_eV": 0.0, "rev-vdW-DF2_prefactor_over_the_top_at_300_°C_per_s": "3.1e+12", "log10_rate_constant_per_s": {"rev-vdW-DF2": [10.6, 10.9, 11.1], "r²SCAN+rVV10": [9.6, 10.1, 10.5], "optB88-vdW": [10.7, 11.0, 11.2], "RPBE": [10.0, 10.4, 10.7], "range": [1.1, 0.9, 0.7], "range_without_RPBE": [1.1, 0.9, 0.7]}}}, "in_rev-vdW-DF2": {"apart": {"CF3C(O)CC(O)O*": "O to 2 Cu (×2); C to 2 Cu; C to 1 Cu", "F*": "F to 3 Cu", "CF2C(O)CC(O)O*": "O to 2 Cu (×2); C to 2 Cu"}, "along_the_path": {"before": {"eV_against_the_top_on_the_structures_mesh": -0.82, "parting_C7–F8_Å": 1.36, "bonded": "O to 2 Cu (×2); C to 2 Cu; C to 1 Cu"}, "top": {"eV_against_the_top_on_the_structures_mesh": 0.0, "parting_C7–F8_Å": 2.01, "bonded": "O to 2 Cu (×2); C to 2 Cu; C to 1 Cu; F to 1 Cu"}, "after": {"eV_against_the_top_on_the_structures_mesh": -0.19, "parting_C7–F8_Å": 2.77, "bonded": "O to 2 Cu (×2); C to 2 Cu; F to 2 Cu"}}, "at_the_top": {"bonds_to_the_slab_Å": {"O1–Cu(s)": [2.01, 2.08], "C4–Cu(s)": [1.98, 2.15], "C5–Cu(s)": [2.34], "O6–Cu(s)": [2.06, 2.07], "F8–Cu(s)": [2.01]}, "own_bonds_Å": {"O1–C2": 1.35, "C2–O3": 1.22, "C2–C4": 1.49, "C4–C5": 1.41, "C5–O6": 1.35, "C5–C7": 1.44, "C7–F9": 1.3, "C7–F10": 1.29}, "bader_charge_e": -1.82, "bader_charges_e": {"O1": -1.09, "C2": 1.53, "O3": -1.09, "C4": -0.32, "C5": 0.63, "O6": -1.07, "C7": 1.46, "F8": -0.65, "F9": -0.61, "F10": -0.61}, "work_function_eV": {"clean": 5.04, "with_it": 5.54}, "d_band_centre_of_the_bonded_atoms_when_clean_eV": -2.45, "largest_move_of_a_slab_atom_Å": 0.18, "wavenumbers_cm-1": "268i 46 65 74 90 135 164 186 202 215 225 254 260 325 405 436 467 543 613 636 661 722 800 925 1043 1127 1308 1349 1376 1655", "structure_Å": "O1 0.00 0.00 1.62; C2 -0.77 -0.83 2.37; O3 -1.03 -0.60 3.53; C4 -1.38 -1.96 1.61; C5 -1.54 -3.27 2.10; O6 -2.44 -4.13 1.60; C7 -0.65 -3.84 3.07; F8 0.77 -4.57 1.85; F9 -0.93 -4.98 3.63; F10 0.17 -3.12 3.78; Cu(s) 0.63 -0.99 -0.01; Cu(s) -0.77 1.18 0.10; Cu(s) -0.67 -3.11 -0.06; Cu(s) -2.19 -1.09 0.03; Cu(s) -2.05 -5.47 0.06; Cu(s) -3.45 -3.27 0.02; Cu(s) 0.53 -5.46 0.07"}}, "notes": ["Whatever has over nine atoms other than H is in a wider cell than the rest. Each energy is taken against its own cell's clean slab."], "run_times": ["a search for a fragment's poses with the learned potential PET-MAD (110 atoms): 1,456 s on 16 vCPUs (Intel Xeon).", "a search for a step's saddles with the learned potential PET-MAD (110 atoms): 1,095 s on 16 vCPUs (AMD EPYC).", "rev-vdW-DF2 search for a saddle and its ends in our DFT code, with the learned potential PET-MAD choosing the steps, 2 runs (110 atoms): 1,428 to 1,511 s each on 16 vCPUs (AMD EPYC, Intel Xeon).", "rev-vdW-DF2 relaxation of a slab in our DFT code (100 atoms): 52 s on 16 vCPUs (AMD EPYC).", "rev-vdW-DF2 single point on a slab in our DFT code, with a search for lower electronic states, 3 runs (100 to 110 atoms): 39 to 825 s each on 16 vCPUs (AMD EPYC, Intel Xeon).", "r²SCAN+rVV10 single point on a slab in our DFT code, with a search for lower electronic states, 2 runs (100 to 110 atoms): 264 to 529 s each on 16 vCPUs (AMD EPYC).", "optB88-vdW single point on a slab in our DFT code, with a search for lower electronic states, 2 runs (100 to 110 atoms): 142 to 194 s each on 16 vCPUs (Intel Xeon).", "RPBE single point on a slab in our DFT code, with a search for lower electronic states, 2 runs (100 to 110 atoms): 115 to 118 s each on 16 vCPUs (Intel Xeon).", "searches for saddles and their ends with a learned potential, and not DFT (110 atoms): 25 s on one shared H100.", "rev-vdW-DF2 force constants of an adsorbate by finite differences in our DFT code, 2 runs (110 atoms): 2,942 to 3,494 s each on 16 vCPUs (Intel Xeon)."]}